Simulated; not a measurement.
{"formula": "KY(CO3)2", "space_group": "C2/c", "property": "spin–orbit splittings at the band edges", "method": {"name": "r²SCAN with spin–orbit coupling", "program": "dft", "known_error": "In our tests on 11 semiconductors with no atom heavier than tellurium, r²SCAN's split-off energies were typically 5% under the measured ones (in Carrier and Wei, arXiv:cond-mat/0403409), while its gaps are usually too narrow, and its spin splittings have had only one test against measurement (Sakano et al., arXiv:1205.3005)."}, "notes": ["The bands, and so the gap, were made self-consistent with spin–orbit coupling, with no atom moved.", "The crystal has an inversion, which with time reversal keeps every level twofold, so no band's spins are split.", "Coordinates of k are in the reciprocal axes of the conventional cell.", "The remaining notes are on the crystal's structure and ground state.", "The gap in r²SCAN is typically 20 to 30% too narrow, by our tests."], "values": {"r²SCAN_gap_without_the_coupling_eV": 4.89, "r²SCAN_gap_with_the_coupling_eV": 4.89, "valence_top_at": "zone-boundary point k = (0, 1, 0)", "conduction_bottom_at": "zone-boundary point k = (0, 1, 0)", "valence_spin_splitting_meV": 0, "valence_spin_splitting_coefficient_α_eV_Å": 0, "conduction_spin_splitting_meV": 0, "conduction_spin_splitting_coefficient_α_eV_Å": 0}, "structure": {"cell": {"a": 8.388, "b": 9.565, "c": 6.908, "beta": 110.18}, "sites": [["K", "4e", 0, 0.1234, 0.25], ["Y", "4e", 0, 0.5945, 0.25], ["C", "8f", 0.2311, 0.3756, 0.2549], ["O", "8f", 0.0848, 0.3826, 0.105], ["O", "8f", 0.1739, 0.2302, 0.7233], ["O", "8f", 0.2317, 0.0212, 0.619]], "relaxed_in": "r²SCAN", "starting_structure": "a calculated one from the Materials Project"}, "ground_state": {"method": "r²SCAN", "program": "dft", "energy_above_hull_meV_per_atom": 0, "magnetic_order": "none"}, "notes_on_the_results": {"notes": ["Without the coupling, neither edge is a threefold level that lies clear of the other bands, so no split-off energy is given."]}, "run_times": {"this_property": ["r²SCAN+SOC single point with band energies (20 atoms, 45 k-points, with a search for the band edges over many further k-points): 25 s on 16 vCPUs (Intel Xeon)."]}}